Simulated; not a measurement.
{"formula": "CuAg3In", "space_group": "P-1", "property": "relaxed structure and formation energy", "method": {"name": "r²SCAN", "program": "dft", "known_error": "On alloys and other crystals with few anions or none in our tests, it missed measured formation enthalpies by 0.05 eV per atom and volumes by 1.5% on average. Its competing phases and elements may have used any of our builds. Put on one zero, their energies agreed within 0.13 meV per atom in nine of ten, but about one magnetic run in fifty ended in another state."}, "notes": ["DFT took every step of the relaxation. No distortion of lower symmetry was looked for, except any that an order of spins or orbitals brings, so the crystal may be unstable against one.", "The hull is built from a list of measured and predicted phases of these elements, in the same method. Most of those were relaxed by a learned potential and then loosely by DFT, which in a few left the potential's cell as it was.", "In our tests the cohesive energies of 22 transition metals missed by 0.4 eV per atom on average, and a compound carries its elements' errors in proportion.", "The states at the Fermi level are averaged over about 0.1 eV.", "A label such as Cu1 counts that element's sites, in the structure's order.", "The formation energy is relative to fcc Cu, fcc Ag and tetragonal In.", "Our list of phases has no other structure of this formula, so none was compared."], "caution": "Some of these results are doubtful; see the notes after them.", "values": {"formation_energy_eV_per_atom": 0.02, "energy_above_hull_meV_per_atom": 64, "cohesive_energy_eV_per_atom": 2.96, "band_gap_eV": 0.0, "states_at_fermi_level_per_eV_per_atom": 0.26, "unenhanced_sommerfeld_coefficient_mJ_per_K2_per_mol_of_atoms": 0.62, "density_g_per_cm3": 9.78, "volume_Å3_per_atom": 17.04, "magnetic_order": "none", "dimensions_of_bonding": 3, "is_polar": false, "nearest_neighbours_Å": {"Cu–Ag": 2.69, "Cu–In": 2.7}, "neighbours": {"Cu1": "8 Ag (6 at 2.70 to 2.75 and 2 at 3.22 Å), 2 In at 2.70 Å and 2 Cu at 2.96 Å [cuboctahedron]", "Cu2": "6 Ag (2 at 2.69, 2 at 2.71 and 2 at 2.75 Å), 4 In (2 at 2.72 and 2 at 3.27 Å) and 2 Cu at 2.96 Å [cuboctahedron]", "Ag1": "2 Cu at 2.71 and 2.75 Å, 2 In at 2.90 and 2.92 Å and 8 Ag at 2.90 to 3.21 Å", "Ag2": "2 Cu at 2.73 and 2.75 Å, 3 In (1 at 2.85, 1 at 2.89 and 1 at 2.90 Å) and 7 Ag at 2.90 to 3.15 Å", "Ag3": "3 Cu (1 at 2.69, 1 at 2.70 and 1 at 3.22 Å), 6 Ag at 2.90 to 2.97 Å and 3 In (1 at 2.91, 1 at 2.94 and 1 at 2.98 Å)", "In": "3 Cu (1 at 2.70, 1 at 2.72 and 1 at 3.27 Å), 8 Ag at 2.85 to 2.98 Å and 1 In at 3.06 Å"}, "lowest_mixture_of_other_formulas": [{"formula": "Ag3In", "space_group": "Pmmn", "share_of_atoms": 0.8, "formation_energy_eV_per_atom": -0.054, "structure_is_by_analogy": true}, {"formula": "Cu", "share_of_atoms": 0.2}], "energy_above_that_mixture_meV_per_atom": 64}, "structure": {"cell": {"a": 5.175, "b": 5.918, "c": 5.991, "alpha": 103.75, "beta": 91.88, "gamma": 105.98}, "sites": [["Cu", "1a", 0, 0, 0], ["Cu", "1c", 0, 0.5, 0], ["Ag", "2i", 0.1968, 0.3937, 0.3754], ["Ag", "2i", 0.2039, 0.8932, 0.3743], ["Ag", "2i", 0.3689, 0.7917, 0.8067], ["In", "2i", 0.3628, 0.2847, 0.7946]], "relaxed_in": "r²SCAN", "before_relaxation": {"source": "a calculated one from the Alexandria database", "space_group": "P-1", "cell": {"a": 5.127, "b": 5.864, "c": 6.349, "alpha": 102.51, "beta": 95.4, "gamma": 105.19}, "sites": [["Cu", "1a", 0, 0, 0], ["Cu", "1c", 0, 0.5, 0], ["Ag", "2i", 0.1983, 0.3959, 0.3797], ["Ag", "2i", 0.2061, 0.8961, 0.3789], ["Ag", "2i", 0.3746, 0.7918, 0.8068], ["In", "2i", 0.3666, 0.2845, 0.7937]]}}, "notes_on_the_results": {"notes": ["Started from a learned potential's guess instead, DFT relaxes the crystal into another form, which isn't clearly lower.", "No lower state came from starting with parallel spins."]}, "run_times": {"relaxation_and_ground_state": ["The learned potential PET-MAD, first guess at the structure, which DFT may not use (10 atoms): 9 s on 4 vCPUs (Intel Xeon).", "r²SCAN single point, 2 runs (10 atoms, 60 k-points, spin-polarised): 28 to 59 s each on 4 vCPUs (Intel Xeon).", "r²SCAN single point, 8 runs (10 atoms): from 12 s (216 k-points, light settings) to 27 s (560 k-points) on 16 vCPUs (Intel Xeon), summing to 2.6 min.", "r²SCAN relaxation, 6 runs (10 atoms): from 9 s (96 k-points, 5 steps) to 1.7 min (560 k-points, 7 steps) on 16 vCPUs, summing to 3.6 min.", "r²SCAN single point with band energies (10 atoms, 280 k-points, bands at 700 k-points): 18 s on 16 vCPUs (AMD EPYC).", "Together these used 1.8 vCPU-hours."]}}